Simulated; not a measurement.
{"formula": "ZrNiP", "space_group": "P6_3/mmc", "property": "plasma frequency and Fermi velocity", "method": {"name": "r²SCAN", "program": "The DFT code and BoltzTraP2 26.3.1", "known_error": "In our tests on 28 metals, its plasma frequencies missed the measured ones by 13% in the median and were mostly too high, most of all in the magnets Fe and FeSn, at 1.7 and 2.6 times the measured."}, "notes": ["BoltzTraP2 interpolated the bands from 455 irreducible k-points. The sums over the Fermi surface are at 300 K, without spin–orbit coupling. The plasma frequency is Drude's, unscreened. All electrons are taken to have one mean free path λ, which isn't calculated. Correlations that make electrons heavier are left out."], "values": {"plasma_frequency_eV": 4.06, "rms_fermi_velocity_1e5_m_per_s": 4.07, "resistivity_times_mean_free_path_1e-16_ohm_m2": 13.1, "lowest_plasma_frequency_eV": 3.84, "highest_plasma_frequency_eV": 4.46, "resistivity_times_mean_free_path_along_best_axis_1e-16_ohm_m2": 11.9, "resistivity_times_mean_free_path_along_worst_axis_1e-16_ohm_m2": 13.9}, "structure": {"cell": {"a": 3.729, "c": 7.336}, "sites": [["Zr", "2a", 0, 0, 0], ["Ni", "2c", "1/3", "2/3", 0.25], ["P", "2d", "1/3", "2/3", 0.75]], "relaxed_in": "r²SCAN", "starting_structure": "a calculated one from the Alexandria database"}, "ground_state": {"method": "r²SCAN", "program": "dft", "energy_above_hull_meV_per_atom": 0, "magnetic_order": "none"}, "notes_on_the_results": {"notes": ["The plasma frequency is 3.84 eV in the ab plane and 4.46 along c, with a root mean square of 4.06. On their own k-mesh, these sums have 0.56 states per eV and atom at the Fermi level.", "The resistivity times λ is 13.9 × 10⁻¹⁶ Ω m² in the ab plane and 11.9 along c, with a harmonic mean of 13.1."]}, "run_times": {"this_property": ["r²SCAN single point with band energies, 4 runs (6 atoms, 726 k-points): from 11 s (bands at 80 k-points) to 17 s (bands at 320 k-points) on 4 vCPUs (AMD EPYC), summing to 55 s.", "r²SCAN single point with band energies (6 atoms, 726 k-points, bands at 455 k-points): 7 s on 16 vCPUs (AMD EPYC).", "BoltzTraP2, band interpolation and Boltzmann transport, 3 runs (6 atoms, 6 bands): from 4 s (180 irreducible k-points) to 5 s (455 irreducible k-points) on 4 vCPUs (AMD EPYC), summing to 14 s.", "Together these used 6.5 vCPU-minutes."]}}